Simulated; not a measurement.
{"formula": "Ba2PtZrO6", "space_group": "Fm-3m", "property": "point defect", "of": {"defect": "N on O's site"}, "method": {"name": "HSE06 supercell at one k-point, with the atoms held where r²SCAN left them after a search in PBEsol, and corrected for its size", "program": "VASP 6.6.1, with our DFT code for the band gap and the permittivities, and pydefect 0.10.1 for the correction"}, "notes": ["Charges from +1 to −1 were calculated, in a supercell of 60 atoms whose images lie 10.1 Å apart. There, at one mean-value k-point, away from Γ, VASP relaxed eight defect structures with PBEsol, and then, with r²SCAN, the best at each charge that the defect held. A relaxation stops, often at its first step in the second functional, once it is predicted to gain under 4 meV more in the first or 8 meV in the second, and that gain is counted. One that runs out of steps may have up to 50 meV left. The size correction (after Kumagai and Oba) uses a static permittivity of 19.7.", "Each charge's spin was chosen at a k-point that splits degenerate levels, and in PBEsol unless another came close there, so a higher one may be the true one. Only the nearest neighbours are listed, so longer bonds may be left out.", "In such a compound of Pt, HSE06's gap may be too wide as well as too narrow, and the levels' depths err with it.", "The remaining notes are on the crystal's structure and ground state.", "In our tests on compounds of Rh, Ir, Pd, Pt or Au with oxygen or a halogen, the gap in r²SCAN was typically 30 to 50% narrower than HSE06's, which may itself be too wide.", "With spin–orbit coupling a gap in r²SCAN is usually too narrow, so it needn't be nearer the real one than the gap without."], "values": {"host_band_gap_eV": 3.31, "stable_charges": [1, 0, -1], "transition_levels": [{"charges": "+1/0", "above_valence_band_eV": 1.05, "below_conduction_band_eV": 2.26}, {"charges": "0/-1", "above_valence_band_eV": 1.58, "below_conduction_band_eV": 1.73}]}, "structure": {"cell": {"a": 8.211}, "sites": [["Ba", "8c", 0.25, 0.25, 0.25], ["Pt", "4a", 0, 0, 0], ["Zr", "4b", 0.5, 0.5, 0.5], ["O", "24e", 0.2464, 0, 0]], "relaxed_in": "r²SCAN", "starting_structure": "a calculated one from the Alexandria database"}, "ground_state": {"method": "r²SCAN", "program": "our DFT code", "energy_above_hull_meV_per_atom": 0, "magnetic_order": "none"}, "notes_on_the_results": {"notes": ["VASP then ran HSE06 on three of the defect's structures and on the perfect cell, with the atoms held. Those are the states that were stable in r²SCAN or might become so, and the hybrid hasn't tested any other charge. The valence-band top is the perfect cell's highest level, moved by r²SCAN's step from its k-point to the true top, and the gap of 3.3 eV is HSE06's by our DFT code. These values leave out spin–orbit coupling, which narrows the ground state's gap by 0.12 eV.", "As the Fermi level rises through the gap, the defect's charge goes from +1 to 0, then −1. (+1/0) lies 1.05 eV above the valence-band top and 2.26 eV below the conduction-band bottom. (0/−1) lies 1.58 eV above the valence-band top and 1.73 eV below the conduction-band bottom.", "Counting from the valence-band top, the study from r²SCAN's energies, in the same gap, has (+1/0) at 1.29 eV; (0/−1) at 1.71 eV.", "At a charge of −1, it has 1 Zr at 1.97 Å, 1 Pt at 1.99 Å and 4 Ba at 2.88 Å, where O had 1 Pt at 2.02 Å, 1 Zr at 2.08 Å and 4 Ba at 2.90 Å. At a charge of 0, with one unpaired electron and 70% of the atoms' spin on one N, it has 1 Pt at 1.94 Å, 1 Zr at 2.15 Å and 4 Ba at 2.94 Å, where O had 1 Pt at 2.02 Å, 1 Zr at 2.08 Å and 4 Ba at 2.90 Å. At a charge of +1, with two unpaired electrons and 62% of the atoms' spin on one N, it has 1 Pt at 1.87 Å, 1 Zr at 2.28 Å and 4 Ba at 2.99 Å, where O had 1 Pt at 2.02 Å, 1 Zr at 2.08 Å and 4 Ba at 2.90 Å."], "on_the_method": {"known_error": "Only two deep acceptors' levels were checked, which were 0.06 and 0.13 eV deeper than measured."}}, "run_times": {"this_property": ["Our DFT code, HSE06 single point (10 atoms, 4×4×4 k-mesh): 10 s on 16 vCPUs (AMD EPYC).", "Our DFT code, r²SCAN single point with band energies (10 atoms, 5×5×5 k-mesh, bands at 4 k-points): 10 s on 4 vCPUs (Intel Xeon).", "Our DFT code, r²SCAN DFPT Γ-point phonons, permittivity and Born charges with their ground state (10 atoms, 5×5×5 k-mesh, further k-points of its own for the field's response): 25 s on 16 vCPUs (AMD EPYC).", "pydefect, finite-size charge corrections, 10 runs: 1 to 3 s each on 4 vCPUs (AMD EPYC), summing to 20 s.", "Its runs, timed or not, include those on the perfect crystal, and the semilocal search for the defect's structures."]}}